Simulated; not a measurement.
{"material": "amorphous SiO₂/largely crystalline HfO₂ with an oxide layer of 50% Lu and 50% Nb, at 3.6×10¹⁴ cations/cm²", "family": "thinner and thicker dipole layers between amorphous silica and largely crystalline hafnia", "design": {"dopant": "Lu", "codopant": "Nb", "share": 50, "cations": 4}, "added_cations_1e14_per_cm2": {"Lu": 1.81, "Nb": 1.81}, "method": "Learned potentials made this structure. NEP89 quenched the two films, and PET-MAD relaxed them, and then, with every mass set to 25 u, melted the middle of the stack at 5000 K, held it at 3200 K for 4.5 ps, cooled it to 1400 K in 9 ps and then to 100 K, and relaxed it. r²SCAN at 500 eV (PAW, Γ point, dipole correction) then relaxed it for up to 12 steps, towards 0.12 eV/Å. Atoms tagged 0 stayed where the potentials put them, and those tagged 2 moved as one body. The undoped stacks' and crystalline oxides' values were calculated beforehand in the DFT code, with the same PAW files. A threshold shift is the vacuum step of a blank, which is the same stack with a layer of HfO₂, less this stack's. The blank's layer has as many cations as this one. What HSE06 adds to the blank is taken from a blank with eight. No cell was tested for whether bonds still join the silica to the hafnia.", "check_against_measurements": "At this dose the method failed its check. With La, Al and Y, mean shifts from the blank were 0.165 V off, where predicting no shift gives 0.166, though the three came out in the measured order. From the stack with no layer, which wasn't the check's zero, they were 0.05 V off. The measured values were interpolated or scaled from other doses, and the other elements and quantities are unchecked at this one. No measured shift was compared for Lu. No measured shift was compared for Nb.", "limits": "There is no silicon channel, gate metal or fixed charge, and the layer was put at the interface by hand. The potentials have no explicit long-range electrostatics. PET-MAD's energies favour large dipoles more than r²SCAN's do, so it probably exaggerates differences between layers. The slab's free faces can set its gap. The melt's height is fixed by an assumed volume for each oxide, which the added thickness mostly repeats.", "note": "This is one small glass. Its step scatters from glass to glass by 0.6 to 1.2 V, depending on the layer, so only the mean of many is a prediction. A state's shares are as the DFT code divides it among the atoms, and another division would give other shares.", "zero_of_the_shifts": "The blank only adds HfO₂ to HfO₂, which should shift nothing, yet its vacuum step lies 0.21 ± 0.05 V from that of the stack with no layer, for an unknown cause. So the zero of these shifts is unsure by about that much, and those from the blank were mostly more negative than the measured ones. This layer's mean shift is negative from the blank and positive from the stack with no layer, so the calculation doesn't show which way it moves a threshold.", "threshold_shift_of_all_cells_V": {"mean": -0.045, "standard_error": 0.076, "cells": 127, "mean_from_the_stack_with_no_layer": 0.175}, "r2SCAN": {"vacuum_step_hafnia_less_silica_eV": -1.312, "slab_gap_eV": 3.885, "highest_filled_state_shares": {"O": 0.95, "Si": 0.0, "Hf": 0.05, "Lu": 0.0, "Nb": 0.0}, "lowest_empty_state_shares": {"O": 0.33, "Si": 0.01, "Hf": 0.11, "Lu": 0.0, "Nb": 0.54}, "threshold_shift_V": -0.068, "largest_force_left_eV_per_angstrom": 0.115, "dopants": {"Lu": {"effective_coordination_number": 5.64, "oxygen_bond_angstrom": 2.233, "share_of_its_oxygens_on_Si": 0.33, "share_of_its_oxygens_on_Hf": 0.92}, "Nb": {"effective_coordination_number": 4.6, "oxygen_bond_angstrom": 1.912, "share_of_its_oxygens_on_Si": 0.4, "share_of_its_oxygens_on_Hf": 0.6}}, "Si_O_Si_bridges": 41, "oxygens_on_one_Si": 14, "O_O_bonds": 0}, "structure_from_the_learned_potentials": {"cell_angstrom": [10.5, 10.5, 28.0], "elements": "O O Si O O O O O O O Si O O O Si Si O O Si Si O O Si Si O O Si O Si Si O Si Si Si Si Si O Si Si O Si O Si O O O O O Si O O O O O O Si O O O O O O O Si O O Si O O O O O Hf O O Hf O O O O O Hf Hf Hf O Hf O O O O Hf O O O Hf O O Hf Hf O O O O O O O Hf O O O Hf Hf Hf O O O O O O O O Hf O O O Hf Hf Hf O Hf O Hf O O Hf O O O O Hf Hf Hf O O O O Lu O O Nb O Nb O O Lu O", "tags": "010111010010110100001001011111000111000000000101000011110111110111111000211212212211112222212211112211211212211121122121221121121222211211221221111111111111", "positions_angstrom": [[8.918, 8.432, 8.312], [5.609, 0.168, 11.13], [9.775, 1.052, 7.079], [8.169, 10.414, 10.201], [8.629, 7.75, 10.766], [4.054, 4.779, 14.81], [4.837, 8.443, 7.91], [0.085, 7.13, 12.367], [6.283, 1.078, 8.526], [0.777, 1.049, 6.492], [8.029, 7.01, 14.673], [5.702, 6.305, 5.482], [0.839, 0.278, 10.829], [4.642, 6.518, 9.839], [7.134, 6.383, 6.354], [2.319, 10.131, 11.05], [3.78, 4.45, 5.227], [2.109, 9.531, 5.367], [1.842, 8.138, 6.208], [5.511, 2.351, 7.881], [3.566, 10.359, 16.695], [2.535, 3.349, 7.181], [4.111, 5.93, 5.878], [8.82, 3.825, 10.476], [6.579, 3.515, 7.658], [2.093, 8.758, 11.816], [0.311, 1.526, 9.925], [10.438, 4.602, 17.275], [1.681, 7.269, 12.204], [8.18, 8.819, 9.68], [4.159, 5.885, 7.502], [8.142, 3.76, 7.38], [2.794, 3.078, 8.75], [7.423, 4.34, 15.456], [3.23, 3.459, 15.285], [9.129, 6.675, 11.851], [8.94, 2.442, 6.779], [2.239, 0.499, 6.065], [9.228, 8.556, 6.722], [8.087, 7.658, 5.952], [5.133, 6.892, 8.345], [8.111, 5.044, 6.355], [3.501, 2.99, 5.916], [4.367, 2.756, 8.95], [4.866, 2.257, 6.406], [9.968, 2.672, 10.702], [2.849, 6.98, 5.559], [4.383, 4.687, 11.599], [3.508, 9.333, 8.24], [3.264, 0.193, 7.346], [6.653, 6.576, 7.897], [2.259, 8.384, 7.777], [6.56, 8.931, 9.457], [1.112, 6.803, 16.097], [0.936, 1.175, 15.345], [4.759, 0.571, 12.47], [0.204, 7.961, 6.265], [2.696, 4.493, 9.523], [7.386, 3.42, 11.1], [2.292, 6.33, 11.072], [6.589, 7.424, 15.308], [9.15, 8.186, 14.853], [8.663, 4.085, 8.891], [6.551, 0.049, 9.825], [3.261, 9.807, 9.758], [9.273, 5.201, 11.211], [3.529, 5.483, 10.49], [1.725, 2.083, 9.36], [4.627, 10.142, 13.834], [9.102, 10.183, 6.47], [2.8, 1.732, 5.134], [9.939, 0.973, 8.699], [10.323, 8.034, 22.439], [5.082, 5.434, 19.132], [8.614, 4.678, 19.248], [6.823, 2.786, 22.442], [9.412, 7.767, 18.541], [1.576, 4.079, 22.814], [3.323, 1.311, 21.052], [1.465, 5.375, 19.251], [10.321, 9.285, 20.856], [3.323, 2.784, 22.44], [5.918, 3.754, 12.371], [10.482, 9.531, 18.791], [1.682, 0.044, 19.226], [4.999, 1.555, 17.66], [8.573, 1.64, 22.866], [3.323, 6.562, 21.054], [6.824, 6.561, 21.054], [8.571, 9.329, 22.814], [8.573, 5.448, 21.341], [1.617, 8.134, 18.421], [10.324, 6.563, 21.05], [1.572, 1.638, 22.864], [5.274, 6.451, 17.171], [1.747, 4.163, 15.302], [1.357, 9.444, 14.271], [10.393, 3.428, 18.864], [3.323, 8.035, 22.441], [5.073, 1.638, 22.865], [1.746, 2.816, 18.782], [8.616, 10.308, 19.196], [10.322, 1.312, 21.053], [5.046, 8.289, 18.089], [4.8, 0.191, 19.135], [5.074, 6.888, 22.866], [3.299, 9.343, 18.637], [6.822, 9.284, 20.857], [10.322, 4.036, 20.859], [6.083, 0.946, 16.085], [6.744, 4.147, 18.746], [8.051, 1.0, 16.833], [6.824, 8.034, 22.441], [3.284, 2.154, 14.37], [8.04, 6.724, 13.055], [5.069, 4.079, 22.814], [8.57, 4.081, 22.816], [3.66, 2.929, 16.8], [6.823, 1.312, 21.054], [9.735, 1.996, 17.63], [8.575, 6.888, 22.866], [5.073, 0.198, 21.341], [8.81, 0.544, 14.873], [6.357, 4.597, 16.695], [3.323, 4.035, 20.856], [3.231, 4.108, 18.667], [2.674, 0.348, 14.874], [1.572, 0.199, 21.338], [4.901, 3.003, 19.023], [5.073, 5.449, 21.342], [5.072, 9.329, 22.814], [8.572, 0.2, 21.341], [6.823, 4.034, 20.858], [3.176, 0.626, 12.013], [7.343, 8.5, 18.722], [1.571, 9.329, 22.812], [2.358, 6.804, 13.592], [7.0, 2.198, 18.1], [3.323, 9.283, 20.857], [10.323, 2.785, 22.442], [0.411, 6.491, 17.92], [1.572, 5.449, 21.342], [1.572, 6.888, 22.866], [8.282, 2.997, 15.693], [10.141, 9.888, 16.872], [6.685, 4.341, 14.04], [5.539, 9.326, 15.689], [8.482, 5.608, 15.392], [4.036, 7.531, 15.742], [10.162, 9.795, 15.059], [7.317, 9.528, 17.067], [2.722, 6.225, 15.324], [7.058, 6.668, 18.127], [3.369, 5.6, 17.249], [10.45, 3.02, 15.79], [5.396, 1.985, 12.834]]}, "structure_after_r2SCAN": {"cell_angstrom": [10.5, 10.5, 28.0], "elements": "O O Si O O O O O O O Si O O O Si Si O O Si Si O O Si Si O O Si O Si Si O Si Si Si Si Si O Si Si O Si O Si O O O O O Si O O O O O O Si O O O O O O O Si O O Si O O O O O Hf O O Hf O O O O O Hf Hf Hf O Hf O O O O Hf O O O Hf O O Hf Hf O O O O O O O Hf O O O Hf Hf Hf O O O O O O O O Hf O O O Hf Hf Hf O Hf O Hf O O Hf O O O O Hf Hf Hf O O O O Lu O O Nb O Nb O O Lu O", "tags": "010111010010110100001001011111000111000000000101000011110111110111111000211212212211112222212211112211211212211121122121221121121222211211221221111111111111", "positions_angstrom": [[8.918, 8.432, 8.312], [5.66, 0.183, 11.127], [9.775, 1.052, 7.079], [8.193, 10.449, 10.181], [8.794, 7.848, 10.782], [4.348, 4.919, 14.775], [4.837, 8.443, 7.91], [0.232, 7.116, 12.408], [6.283, 1.078, 8.526], [0.777, 1.049, 6.492], [8.294, 7.195, 14.67], [5.702, 6.305, 5.482], [0.882, 0.337, 10.859], [4.692, 6.497, 9.838], [7.134, 6.383, 6.354], [2.372, 10.192, 11.068], [3.78, 4.45, 5.227], [2.109, 9.531, 5.367], [1.842, 8.138, 6.208], [5.511, 2.351, 7.881], [3.867, 10.532, 16.762], [2.535, 3.349, 7.181], [4.111, 5.93, 5.878], [8.853, 3.892, 10.482], [6.579, 3.515, 7.658], [2.142, 8.827, 11.842], [0.309, 1.546, 9.926], [10.77, 4.787, 17.309], [1.816, 7.315, 12.221], [8.224, 8.85, 9.691], [4.159, 5.885, 7.502], [8.142, 3.76, 7.38], [2.794, 3.078, 8.75], [7.696, 4.516, 15.471], [3.519, 3.626, 15.309], [9.27, 6.743, 11.849], [8.94, 2.442, 6.779], [2.239, 0.499, 6.065], [9.228, 8.556, 6.722], [8.087, 7.658, 5.952], [5.133, 6.892, 8.345], [8.111, 5.044, 6.355], [3.501, 2.99, 5.916], [4.367, 2.756, 8.95], [4.866, 2.257, 6.406], [9.974, 2.705, 10.706], [2.849, 6.98, 5.559], [4.435, 4.716, 11.633], [3.508, 9.333, 8.24], [3.264, 0.193, 7.346], [6.653, 6.576, 7.897], [2.259, 8.384, 7.777], [6.596, 8.921, 9.484], [1.443, 6.988, 16.141], [1.201, 1.34, 15.422], [4.848, 0.657, 12.458], [0.204, 7.961, 6.265], [2.716, 4.48, 9.561], [7.425, 3.568, 11.153], [2.381, 6.39, 11.059], [6.878, 7.639, 15.327], [9.426, 8.368, 14.812], [8.663, 4.085, 8.891], [6.576, 0.052, 9.816], [3.269, 9.828, 9.753], [9.361, 5.276, 11.172], [3.578, 5.475, 10.504], [1.714, 2.085, 9.329], [4.789, 10.288, 13.86], [9.102, 10.183, 6.47], [2.8, 1.732, 5.134], [9.939, 0.973, 8.699], [10.667, 8.241, 22.466], [5.402, 5.645, 19.164], [8.956, 4.882, 19.271], [7.166, 2.994, 22.468], [9.736, 7.958, 18.586], [1.92, 4.287, 22.84], [3.667, 1.518, 21.079], [1.818, 5.591, 19.278], [10.665, 9.493, 20.882], [3.667, 2.992, 22.466], [6.0, 3.875, 12.462], [10.814, 9.73, 18.809], [2.009, 0.246, 19.249], [5.333, 1.765, 17.703], [8.917, 1.848, 22.893], [3.667, 6.769, 21.081], [7.168, 6.768, 21.08], [8.915, 9.537, 22.84], [8.917, 5.656, 21.368], [1.941, 8.335, 18.454], [10.668, 6.771, 21.077], [1.916, 1.846, 22.891], [5.579, 6.655, 17.209], [2.051, 4.353, 15.358], [1.645, 9.625, 14.334], [10.72, 3.616, 18.894], [3.667, 8.242, 22.468], [5.416, 1.846, 22.892], [2.077, 3.028, 18.827], [8.95, 10.512, 19.215], [10.666, 1.52, 21.08], [5.353, 8.489, 18.09], [5.14, 0.393, 19.17], [5.417, 7.096, 22.892], [3.623, 9.549, 18.674], [7.166, 9.492, 20.884], [10.666, 4.243, 20.886], [6.396, 1.123, 16.126], [7.08, 4.367, 18.766], [8.374, 1.171, 16.888], [7.168, 8.241, 22.467], [3.521, 2.317, 14.394], [8.207, 6.855, 13.068], [5.412, 4.287, 22.841], [8.913, 4.288, 22.842], [3.972, 3.101, 16.816], [7.167, 1.519, 21.081], [10.068, 2.177, 17.668], [8.919, 7.096, 22.893], [5.417, 0.406, 21.368], [9.108, 0.769, 14.919], [6.645, 4.796, 16.716], [3.666, 4.242, 20.883], [3.558, 4.308, 18.691], [2.934, 0.521, 14.976], [1.915, 0.407, 21.365], [5.238, 3.218, 19.053], [5.416, 5.657, 21.368], [5.416, 9.536, 22.841], [8.915, 0.407, 21.368], [7.166, 4.241, 20.885], [3.264, 0.694, 11.999], [7.684, 8.685, 18.75], [1.915, 9.537, 22.839], [2.568, 6.897, 13.584], [7.326, 2.416, 18.123], [3.667, 9.491, 20.883], [10.667, 2.992, 22.468], [0.741, 6.686, 17.96], [1.916, 5.657, 21.368], [1.915, 7.096, 22.893], [8.578, 3.202, 15.757], [10.398, 10.022, 16.886], [6.942, 4.432, 14.065], [5.819, 9.514, 15.728], [8.744, 5.79, 15.385], [4.332, 7.7, 15.735], [10.432, 9.986, 15.066], [7.617, 9.705, 17.104], [3.025, 6.392, 15.323], [7.372, 6.856, 18.15], [3.696, 5.766, 17.247], [10.74, 3.215, 15.805], [5.526, 2.066, 12.766]]}, "run_times": ["melt and quench of 2 cells with the learned potential PET-MAD, 64 runs (156 atoms): 2,317 to 8,830 s each on 4 vCPUs (AMD EPYC, Intel Xeon).", "r²SCAN relaxation, 128 runs (156 atoms): 82 to 700 s each on 16 vCPUs (AMD EPYC, Intel Xeon).", "HSE06 single point, 4 runs (156 atoms): 394 to 645 s each on 16 vCPUs (AMD EPYC, Intel Xeon)."]}